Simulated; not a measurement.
{"formula": "Rh4Sn3P", "space_group": "Pm", "property": "optical response and colour of a metal", "method": {"name": "r²SCAN", "program": "dft", "known_error": "In our tests on 21 metals, its reflectance near 633 nm missed the measured one by 4 percentage points in the median, but by 19 to 28 in copper, TiN and AuAl₂, and in an earlier test by 38 in VN."}, "notes": ["The spectrum is that of independent particles, without local fields or spin–orbit coupling. The free electrons' damping isn't calculated, but taken as 0.1 eV. The transitions between bands are smeared by 0.1 eV, and their lifetimes, which would smooth peaks and dips, are left out.", "A reflectance is a flat surface's at normal incidence, and the colour is that of its mirror reflection in daylight. They and ε are means over polarisations. The film is free-standing and has that mean ε, and the sunlight is AM1.5G. The sphere is far smaller than the wavelength, and a value for a range is a mean over photon energy.", "The lowest plasmon is taken as the first energy at which ε₁ rises through zero with an ε₂ under 2, or under 5 if that zero is sharp. The strongest peak of energy loss can lie far higher. Over 8 eV ε₁ often grazes zero, so the plasmon can be many eV wide, and another zero could have counted. Its energy hasn't been tested against measurement."], "values": {"unscreened_plasma_energy_of_free_electrons_eV": 3.91, "least_unscreened_plasma_energy_over_polarisations_eV": 2.21, "polarisation_of_plasmon_and_onset": "in the direction in which the crystal conducts best", "lowest_plasmon_eV": 17.56, "interband_onset_eV": null, "reflectance_percent": {"450 nm": 46, "550 nm": 51, "633 nm": 52, "650 nm": 52}, "permittivity_at_633_nm": {"ε1": 5.3, "ε2": 21}, "interband_ε2": {"0.5 eV": 25, "0.75 eV": 16, "1 eV": 21, "1.25 eV": 24, "1.5 eV": 19, "2 eV": 20, "3 eV": 14, "5 eV": 10}, "colour_CIELAB": {"L*": 76, "a*": 1, "b*": 4, "C*": 4}, "sunlight_absorbed_by_an_opaque_piece_percent": 48, "daylight_through_a_10_nm_film_percent": 26, "width_of_hyperbolic_range_eV": 0.0, "absorption_of_a_small_sphere_in_water_um2_per_um3": {"400 to 700 nm": 14, "700 to 1350 nm": 4.5}, "mean_interband_ε2_from_800_to_2500_nm": 20}, "structure": {"cell": {"a": 5.823, "b": 3.673, "c": 6.53, "beta": 89.93}, "sites": [["Rh", "1a", 0, 0, 0], ["Rh", "1a", 0.4607, 0, 0.9409], ["Rh", "1b", -0.0104, 0.5, 0.4636], ["Rh", "1b", 0.4605, 0.5, 0.5677], ["Sn", "1a", 0.2832, 0, 0.321], ["Sn", "1a", 0.7702, 0, 0.6557], ["Sn", "1b", 0.6882, 0.5, 0.161], ["P", "1b", 0.1805, 0.5, 0.8199]], "relaxed_in": "r²SCAN", "starting_structure": "a guess, made by putting other elements into a known structure and scaling its cell"}, "ground_state": {"method": "r²SCAN", "program": "dft", "energy_above_hull_meV_per_atom": 74, "magnetic_order": "none"}, "notes_on_the_results": {"notes": ["The free electrons' plasma energy is 3.91 eV (5.2 along b, 3.7 nearly perpendicular to the ab plane and 2.2 at 5° from a). The plasmon is given for light polarised in the direction in which the crystal conducts best. That polarisation's ε₁ first rises through zero at 0.91 eV, but with an ε₂ of 24 that is too damped to count as a plasmon. The lowest zero that is sharp, or has little loss, is the plasmon at 17.56 eV.", "Up to 8 eV, the mean ε₂ of the transitions between bands has a local peak of 24 at 1.2 eV. For light polarised in the direction in which the crystal conducts best, the ε₂ of the transitions between bands is already over 1 at 0.3 eV, the lowest energy that is looked at, so no onset is given. A clear window, in which it stays under 1 just above the plasmon, is looked for only where the plasmon lies under 5 eV.", "At 633 nm, by axis, ε is −0.84 + 19i along b, 1.9 + 27i along c and 15 + 16i along a. Depending on the polarisation, the reflectance runs from 45 to 57%, a contrast of 12 points.", "The absorption of a small sphere of it in water has no strong, clear peak between 0.5 and 5 eV, but rises to 44 μm² per μm³ by 5 eV. The sphere's plasmon needs ε₁ near −3.5 and a small ε₂.", "From 1.14 eV to 2.83 eV, ε₁ is negative for one polarisation and positive for another, and that is the widest of several such stretches. But to count as hyperbolic it has to be larger in size than ε₂ in both, and no such range is 0.05 eV wide. Within that stretch it comes nearest at 1.40 eV, where ε is −9.6 + 25i along b and 17 + 12i at 21° from a."]}, "run_times": {"this_property": ["r²SCAN single point with independent-particle optics (8 atoms, 432 k-points, 216-point k-mesh for the optics, 121 bands, k·p interpolation between the k-points): 2.5 min on 4 vCPUs (Intel Xeon)."]}}